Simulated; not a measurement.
{"material": "amorphous SiO₂/largely crystalline HfO₂ with an oxide layer of 75% Na and 25% Li", "family": "dipole layers between amorphous silica and largely crystalline hafnia", "design": {"dopant": "Li", "codopant": "Na", "share": 75}, "added_cations_1e14_per_cm2": {"Li": 1.81, "Na": 5.44}, "method": "Learned potentials made this structure. NEP89 quenched the two films, and PET-MAD relaxed them, and then, with every mass set to 25 u, melted the middle of the stack at 5000 K, held it at 3200 K for 4.5 ps, cooled it to 1400 K in 9 ps and then to 100 K, and relaxed it. r²SCAN at 500 eV (PAW, Γ point, dipole correction) then relaxed it for up to 12 steps, towards 0.12 eV/Å. Atoms tagged 0 stayed where the potentials put them, and those tagged 2 moved as one body. The undoped stacks' and crystalline oxides' values were calculated beforehand in the DFT code, with the same PAW files. A threshold shift is the vacuum step of a blank, which is the same stack with a layer of HfO₂, less this stack's.", "check_against_measurements": "This method missed its check: for six elements, differences between mean shifts were 0.32 V off, where 0.25 was allowed and predicting no change gives 0.44. That supports a large change's direction, and not its size. The other quantities are unchecked. No measured shift was compared for Li. No measured shift was compared for Na.", "limits": "There is no silicon channel, gate metal or fixed charge, and the layer was put at the interface by hand. The potentials have no explicit long-range electrostatics. PET-MAD's energies favour large dipoles more than r²SCAN's do, so it probably exaggerates differences between layers. The slab's free faces can set its gap. The melt's height is fixed by an assumed volume for each oxide, which the added thickness mostly repeats.", "note": "This is one small glass. Its step scatters from glass to glass by 0.6 to 1.2 V, depending on the layer, so only the mean of many is a prediction. A state's shares are as the DFT code divides it among the atoms, and another division would give other shares.", "zero_of_the_shifts": "The blank only adds HfO₂ to HfO₂, which should shift nothing, yet its vacuum step lies 0.26 ± 0.05 V from that of the stack with no layer, for an unknown cause. So the zero of these shifts is unsure by about that much, and those from the blank were mostly more negative than the measured ones.", "threshold_shift_of_all_cells_V": {"mean": -1.454, "standard_error": 0.088, "cells": 125, "mean_from_the_stack_with_no_layer": -1.189}, "r2SCAN": {"vacuum_step_hafnia_less_silica_eV": -0.065, "slab_gap_eV": 3.955, "highest_filled_state_shares": {"O": 0.96, "Si": 0.0, "Hf": 0.04, "Na": 0.0, "Li": 0.0}, "lowest_empty_state_shares": {"O": 0.66, "Si": 0.23, "Hf": 0.01, "Na": 0.08, "Li": 0.02}, "threshold_shift_V": -1.349, "largest_force_left_eV_per_angstrom": 0.131, "dopants": {"Li": {"effective_coordination_number": 3.25, "oxygen_bond_angstrom": 1.994, "share_of_its_oxygens_on_Si": 0.57, "share_of_its_oxygens_on_Hf": 0.57}, "Na": {"effective_coordination_number": 4.09, "oxygen_bond_angstrom": 2.343, "share_of_its_oxygens_on_Si": 0.65, "share_of_its_oxygens_on_Hf": 0.65}}, "Si_O_Si_bridges": 41, "oxygens_on_one_Si": 14, "O_O_bonds": 0}, "structure_from_the_learned_potentials": {"cell_angstrom": [10.5, 10.5, 28.0], "elements": "O O O O O Si Si O Si Si Si O Si Si O O O Si O Si Si O O Si Si Si O O O O O Si O O O O O O O O Si O O O Si O O O O O O O O Si O O O Si Si O Si Si Si O Si O Si O O O O O Hf O O O Hf O Hf O O O O O O O Hf O O O Hf Hf O O O O Hf O O O O O O Hf Hf O Hf O Hf O O Hf O O Hf Hf O O Hf O Hf O Hf O Hf O Hf O O Hf O Hf O O Hf O O O O O O O Hf Hf Na Li O Na O Na Na Na Li Na O O", "tags": "101011000000111100101101001100010011001110100001010111001011010010110110211222221212112212212221212111111112222111222112211211122212121221211211111111111111", "positions_angstrom": [[9.778, 3.702, 14.01], [6.463, 9.793, 5.34], [7.209, 1.898, 13.096], [7.145, 3.904, 5.721], [5.828, 4.222, 12.967], [9.35, 0.78, 9.106], [5.062, 9.721, 6.178], [4.737, 3.018, 6.264], [2.286, 0.317, 6.258], [1.471, 7.931, 7.526], [6.609, 5.971, 8.613], [3.157, 4.156, 7.994], [0.339, 5.852, 11.01], [9.964, 5.266, 13.902], [1.409, 8.255, 9.094], [3.547, 5.794, 15.238], [5.326, 6.929, 8.238], [5.747, 4.28, 6.456], [10.278, 7.404, 10.792], [3.699, 2.698, 7.454], [0.523, 8.789, 10.302], [5.105, 2.31, 11.347], [3.79, 0.089, 5.622], [2.988, 4.349, 15.702], [8.681, 3.822, 6.289], [6.807, 9.943, 8.607], [9.99, 10.001, 9.914], [4.214, 9.239, 11.742], [4.597, 8.189, 6.068], [6.177, 4.528, 8.006], [0.676, 4.201, 8.633], [3.955, 2.065, 10.236], [8.748, 3.639, 7.908], [8.982, 10.395, 5.401], [0.431, 5.624, 12.572], [6.777, 5.817, 10.148], [1.889, 9.407, 6.969], [8.011, 6.479, 7.892], [9.713, 2.216, 9.86], [7.724, 0.698, 9.126], [2.151, 4.334, 9.28], [4.516, 2.015, 8.672], [8.471, 5.991, 13.539], [9.978, 0.842, 7.617], [9.97, 1.032, 6.001], [5.452, 10.163, 7.717], [8.366, 7.775, 5.578], [2.833, 3.288, 10.33], [2.732, 6.909, 7.274], [1.484, 9.331, 11.486], [0.962, 0.732, 5.393], [2.399, 0.388, 13.173], [3.104, 0.732, 10.578], [2.891, 10.176, 11.801], [9.45, 2.54, 5.642], [2.49, 1.681, 7.131], [6.752, 9.951, 12.327], [7.912, 9.303, 5.919], [5.815, 8.871, 11.581], [6.338, 9.094, 9.97], [9.066, 6.73, 6.633], [5.699, 2.595, 12.889], [4.341, 6.862, 6.929], [4.889, 5.607, 6.024], [7.535, 0.274, 13.489], [9.337, 5.275, 5.951], [9.738, 3.732, 9.186], [4.899, 1.758, 14.001], [0.046, 7.358, 6.963], [1.81, 5.63, 10.26], [9.655, 4.817, 10.429], [7.828, 9.237, 7.553], [9.619, 9.472, 21.12], [9.426, 1.046, 16.853], [1.899, 1.115, 16.6], [0.232, 0.722, 20.841], [6.95, 7.721, 22.211], [5.799, 2.471, 22.65], [4.36, 2.47, 21.131], [2.991, 9.463, 22.593], [9.267, 9.497, 19.039], [0.547, 5.972, 22.656], [4.202, 5.906, 18.912], [5.8, 5.975, 22.65], [4.122, 4.165, 16.964], [9.518, 2.441, 19.017], [6.951, 4.222, 22.216], [2.99, 5.966, 22.604], [1.664, 7.682, 16.996], [0.232, 4.22, 20.844], [9.616, 2.472, 21.123], [2.95, 7.583, 18.503], [2.954, 0.72, 20.645], [5.48, 4.22, 20.834], [2.991, 2.462, 22.609], [6.138, 7.365, 15.362], [9.618, 5.972, 21.119], [4.187, 2.484, 19.031], [0.547, 2.469, 22.66], [9.561, 4.168, 17.074], [7.182, 2.526, 18.016], [3.9, 9.481, 14.966], [4.483, 7.791, 17.157], [3.147, 0.919, 18.351], [0.246, 6.189, 17.137], [6.038, 7.413, 12.282], [6.554, 5.951, 13.938], [5.481, 7.718, 20.825], [4.362, 5.968, 21.13], [2.957, 7.708, 20.645], [8.238, 2.475, 22.588], [8.172, 7.832, 18.458], [9.137, 0.141, 13.426], [6.945, 5.94, 18.106], [1.699, 7.717, 22.23], [1.698, 4.217, 22.236], [8.207, 4.222, 20.631], [1.647, 4.285, 16.724], [5.342, 5.944, 16.837], [8.207, 0.726, 20.631], [6.948, 0.722, 22.214], [7.017, 9.514, 17.735], [3.296, 0.97, 14.988], [8.238, 9.472, 22.581], [2.827, 4.224, 18.612], [1.667, 2.483, 18.733], [8.206, 0.742, 18.402], [2.955, 4.209, 20.652], [0.548, 9.469, 22.657], [4.364, 9.468, 21.122], [2.88, 3.045, 14.817], [1.7, 0.718, 22.232], [9.291, 7.599, 16.919], [0.235, 7.722, 20.836], [8.16, 4.238, 18.507], [5.8, 9.472, 22.644], [8.239, 5.975, 22.583], [1.637, 5.871, 18.752], [8.209, 7.719, 20.629], [3.568, 9.519, 18.963], [9.396, 6.024, 18.984], [5.478, 0.722, 20.829], [0.3, 2.483, 17.293], [5.527, 9.314, 16.079], [9.227, 9.51, 15.662], [2.962, 7.681, 15.486], [6.469, 4.787, 15.564], [8.201, 3.036, 15.32], [6.95, 10.305, 14.94], [4.911, 5.425, 11.196], [8.116, 6.954, 11.332], [5.594, 2.589, 16.504], [0.432, 10.435, 13.069], [9.261, 2.493, 12.285], [4.505, 0.663, 16.78], [0.163, 6.014, 15.133]]}, "structure_after_r2SCAN": {"cell_angstrom": [10.5, 10.5, 28.0], "elements": "O O O O O Si Si O Si Si Si O Si Si O O O Si O Si Si O O Si Si Si O O O O O Si O O O O O O O O Si O O O Si O O O O O O O O Si O O O Si Si O Si Si Si O Si O Si O O O O O Hf O O O Hf O Hf O O O O O O O Hf O O O Hf Hf O O O O Hf O O O O O O Hf Hf O Hf O Hf O O Hf O O Hf Hf O O Hf O Hf O Hf O Hf O Hf O O Hf O Hf O O Hf O O O O O O O Hf Hf Na Li O Na O Na Na Na Li Na O O", "tags": "101011000000111100101101001100010011001110100001010111001011010010110110211222221212112212212221212111111112222111222112211211122212121221211211111111111111", "positions_angstrom": [[10.108, 3.942, 14.46], [6.463, 9.793, 5.34], [7.336, 2.355, 12.824], [7.145, 3.904, 5.721], [5.875, 4.63, 12.846], [9.36, 0.799, 9.119], [5.062, 9.721, 6.178], [4.737, 3.018, 6.264], [2.286, 0.317, 6.258], [1.471, 7.931, 7.526], [6.609, 5.971, 8.613], [3.157, 4.156, 7.994], [0.356, 5.861, 10.973], [10.062, 5.474, 13.913], [1.402, 8.244, 9.094], [3.669, 6.417, 14.671], [5.326, 6.929, 8.238], [5.747, 4.28, 6.456], [10.352, 7.444, 10.885], [3.699, 2.698, 7.454], [0.569, 8.822, 10.318], [5.15, 2.622, 11.224], [3.79, 0.089, 5.622], [3.055, 5.042, 15.264], [8.681, 3.822, 6.289], [6.807, 9.943, 8.607], [10.017, 10.009, 9.909], [4.255, 9.349, 11.777], [4.597, 8.189, 6.068], [6.177, 4.528, 8.006], [0.676, 4.201, 8.633], [3.986, 2.174, 10.214], [8.748, 3.639, 7.908], [8.982, 10.395, 5.401], [0.445, 5.395, 12.482], [6.744, 5.848, 10.151], [1.889, 9.407, 6.969], [8.011, 6.479, 7.892], [9.734, 2.238, 9.861], [7.737, 0.701, 9.106], [2.146, 4.347, 9.266], [4.516, 2.015, 8.672], [8.523, 5.914, 13.426], [9.978, 0.842, 7.617], [9.97, 1.032, 6.001], [5.452, 10.163, 7.717], [8.366, 7.775, 5.578], [2.762, 3.282, 10.313], [2.732, 6.909, 7.274], [1.567, 9.414, 11.446], [0.962, 0.732, 5.393], [2.35, 0.719, 12.976], [3.246, 0.776, 10.508], [2.945, 10.314, 11.77], [9.45, 2.54, 5.642], [2.49, 1.681, 7.131], [6.743, 10.374, 12.119], [7.912, 9.303, 5.919], [5.878, 9.13, 11.564], [6.338, 9.13, 9.946], [9.066, 6.73, 6.633], [5.798, 3.017, 12.701], [4.341, 6.862, 6.929], [4.889, 5.607, 6.024], [7.627, 0.726, 13.194], [9.337, 5.275, 5.951], [9.735, 3.746, 9.178], [5.029, 2.224, 13.847], [0.046, 7.358, 6.963], [1.818, 5.67, 10.211], [9.627, 4.905, 10.347], [7.828, 9.237, 7.553], [9.59, 10.246, 20.697], [9.345, 1.822, 16.398], [1.836, 1.743, 16.162], [0.203, 1.496, 20.418], [6.922, 8.496, 21.788], [5.77, 3.246, 22.228], [4.331, 3.244, 20.708], [2.962, 10.238, 22.17], [9.298, 10.271, 18.604], [0.518, 6.747, 22.234], [4.166, 6.661, 18.521], [5.771, 6.75, 22.228], [4.085, 4.946, 16.606], [9.484, 3.212, 18.575], [6.922, 4.997, 21.794], [2.961, 6.741, 22.182], [1.669, 8.433, 16.537], [0.204, 4.995, 20.421], [9.588, 3.247, 20.7], [2.903, 8.346, 18.086], [2.925, 1.495, 20.223], [5.451, 4.994, 20.412], [2.962, 3.237, 22.186], [6.248, 7.903, 15.154], [9.589, 6.747, 20.696], [4.11, 3.227, 18.59], [0.519, 3.244, 22.237], [9.564, 5.024, 16.738], [7.158, 3.258, 17.628], [4.035, 10.081, 14.597], [4.454, 8.482, 16.776], [3.04, 1.655, 17.964], [0.231, 6.951, 16.765], [6.228, 7.713, 12.253], [6.626, 6.304, 13.863], [5.452, 8.493, 20.402], [4.333, 6.742, 20.707], [2.928, 8.482, 20.222], [8.209, 3.25, 22.166], [8.182, 8.595, 18.07], [9.224, 0.565, 13.066], [6.935, 6.738, 17.878], [1.67, 8.492, 21.807], [1.669, 4.991, 21.813], [8.178, 4.996, 20.209], [1.676, 5.072, 16.23], [5.363, 6.642, 16.658], [8.178, 1.5, 20.208], [6.919, 1.497, 21.791], [6.981, 10.242, 17.426], [3.309, 1.54, 14.701], [8.21, 10.247, 22.158], [2.739, 4.95, 18.188], [1.584, 3.263, 18.168], [8.22, 1.523, 18.029], [2.926, 4.984, 20.229], [0.52, 10.244, 22.235], [4.335, 10.243, 20.7], [3.004, 3.655, 14.481], [1.671, 1.492, 21.809], [9.276, 8.343, 16.5], [0.206, 8.497, 20.413], [8.144, 4.98, 18.106], [5.771, 10.246, 22.221], [8.21, 6.75, 22.16], [1.601, 6.632, 18.341], [8.18, 8.494, 20.206], [3.483, 10.263, 18.556], [9.4, 6.819, 18.583], [5.449, 1.496, 20.406], [0.236, 3.278, 16.634], [5.602, 9.924, 15.764], [9.434, 10.277, 15.403], [3.104, 8.308, 15.076], [6.528, 5.294, 15.541], [7.964, 3.387, 15.138], [7.103, 10.829, 14.669], [4.824, 5.916, 11.234], [8.145, 6.995, 11.211], [5.43, 3.27, 16.351], [0.474, 10.634, 12.797], [9.635, 2.848, 12.456], [4.444, 1.285, 16.453], [0.188, 6.671, 14.746]]}, "run_times": ["melt and quench of 2 cells with the learned potential PET-MAD, 64 runs (156 atoms): 2,071 to 7,393 s each on 4 vCPUs (AMD EPYC, Intel Xeon).", "r²SCAN relaxation, 126 runs (156 atoms): 105 to 1,042 s each on 16 vCPUs (AMD EPYC, Intel Xeon).", "HSE06 single point, 4 runs (156 atoms): 309 to 415 s each on 16 vCPUs (AMD EPYC)."]}